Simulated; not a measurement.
{"formula": "Ag2F5", "space_group": "C2/c", "property": "magnetic ground state among collinear orders", "method": {"name": "r²SCAN", "program": "dft", "known_error": "On oxides and halides that come out as metals without a U in our tests, it told rightly whether a magnet has a net moment or is an antiferromagnet in 25 of 44, and gave moments to 32 of 38 that have no magnetic order. Its competing phases and elements may have used any of our builds. Put on one zero, their energies agreed within 0.13 meV per atom in nine of ten, but about one magnetic run in fifty ended in another state."}, "caution": "Some of these results are doubtful; see the notes after them.", "structure": {"cell": {"a": 13.259, "b": 4.897, "c": 6.36, "beta": 102.54}, "sites": [["Ag", "8f", 0.1453, 0.2532, 0.2861], ["F", "4e", 0, 0.0942, 0.25], ["F", "8f", 0.1077, 0.4422, -0.0452], ["F", "8f", 0.2041, 0.0705, 0.6506]], "relaxed_in": "r²SCAN", "starting_structure": "a calculated one from the Alexandria database"}, "values": {"magnetic_order": "none", "kind_of_order_is_decided_in_this_method": true, "net_moment_μB_per_formula_unit": 0.0}, "ground_state": {"method": "r²SCAN", "program": "dft", "energy_above_hull_meV_per_atom": 53}, "notes_on_the_results": {"notes": ["The crystal lies 53 meV per atom above another structure of this formula, a measured one (COD 1509801) in space group P-1.", "No lower state came from starting with parallel or opposed spins.", "By the formula's charges, there are holes on its Ag or its anions, which r²SCAN may spread too far. So the real crystal may have moments or a gap, as most other salts with such holes do in our calculations."]}}